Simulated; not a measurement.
{"formula": "Cs2LiCu3F12", "space_group": "R-3m", "property": "refractive index and optical absorption", "method": {"name": "r²SCAN by independent particles, moved to HSE06's gap, without excitons, local fields, phonons or spin–orbit coupling", "program": "dft", "known_error": "We have no test on magnets, and in our tests on 54 other crystals with direct gaps over 1.2 eV, it missed the refractive index measured below the gap by 3% on average."}, "notes": ["The onsets share the error of HSE06's gap. In our tests on 44 magnetic insulators of 3d metals, HSE06 missed the measured gap, mostly an edge of absorption, by 0.7 eV on average, and was usually too wide.", "The remaining notes are on the crystal's structure and ground state.", "r²SCAN can choose the wrong magnetic order, or give one to a crystal that really has none."], "caution": "Some of these results are doubtful; see the notes after them.", "structure": {"cell": {"a": 7.146, "c": 17.593}, "sites": [["Cs", "6c", 0, 0, 0.3715], ["Li", "3a", 0, 0, 0], ["Cu", "9d", 0.5, 0, 0.5], ["F", "18h", 0.1288, 0.8712, 0.1858], ["F", "18h", 0.1361, 0.8639, 0.9359]], "relaxed_in": "r²SCAN", "starting_structure": "a calculated one from the Alexandria database"}, "values": {"refractive_index_at_long_wavelengths": 1.75, "electronic_permittivity": 3.05, "refractive_index_at_589_nm": 1.85, "refractive_index_at_589_nm_by_polarisation": {"across c": 1.89, "along c": 1.77}, "birefringence_at_long_wavelengths": 0.066, "birefringence_at_589_nm": 0.126, "abbe_number": 7.2, "onset_of_direct_absorption_at_1_per_μm_eV": 3.03, "onset_above_band_gap_eV": 0.05, "onset_of_direct_absorption_at_10_per_μm_eV": 3.03, "direct_absorption_at_589_nm_per_μm": 0, "efficiency_of_an_ideal_solar_cell_0.5_μm_thick_by_direct_absorption_percent": 4.2}, "ground_state": {"method": "r²SCAN", "program": "dft", "energy_above_hull_meV_per_atom": 0, "magnetic_order": "antiferromagnetic"}, "notes_on_the_results": {"notes": ["Every transition is moved up by 2.02 eV, which makes the least direct gap 3.03 eV, as in HSE06. The band gap in HSE06 is 2.98 eV, and without phonons nothing is absorbed between the two.", "The transition across r²SCAN's least direct gap is weak: its Kane energy 2|p|²/m is 0.05 eV, as a mean over polarisations (0.08 across c and 0.00 along c). No transition at that point up to 3.0 eV higher has a mean Kane energy of 1 eV. But absorption is strong just above that gap, so the transition across the least direct gap doesn't describe the edge.", "Some polarisation reaches 1 per μm at 3.03 eV, and at 3.18 eV all of them do, a spread of 0.16 eV. By axis, it is first reached at 3.03 eV across c and 3.17 eV along c.", "Up to 10 eV, the mean ε₂, smoothed by 0.1 eV, has peaks of 2.1 at 3.2 eV, 2.1 at 4.2 eV and 3.0 at 5.1 eV.", "Sunlight (AM1.5G) offers 2.0 mA/cm² above the band gap of 2.98 eV, of which a film 500 nm thick on a mirror, with no reflection at its front, absorbs 1.7. With only the radiative loss of a perfect absorber with that gap, a film's efficiency would be 4.2%. That is as uncertain as the absorption near the edge.", "The shift exceeds the gap that it corrects, so the strength of the absorption near the edge is uncertain. Where that absorption is strong, the index is uncertain too, even at long wavelengths. In a magnet one shift for all transitions is crude, and those within an ion's own shell, which colour many such crystals, are missing. Its magnetic order, with its orbitals, has less symmetry than the given structure, and so adds to any difference between polarisations. Domains, or warmth, would average that part out.", "The order of its spins splits polarisations that the given structure makes alike, so the spread of the onsets is unsure, and the birefringence may owe something to that order.", "The remaining notes are on the crystal's structure and ground state.", "In rougher runs, whose k-points may differ, another magnetic order lies only 0.8 meV per Cu above the one that is given, and has a gap in r²SCAN that is about 0.4 eV narrower.", "A non-collinear magnetic order, of which none was calculated, is likely to be lower.", "In its magnetic order, a distortion shifts atoms by up to 0.05 Å, which is averaged out in the structure that is given.", "Without a U, the gap in r²SCAN of a compound with moments on an open d shell can be several times too narrow."]}, "run_times": {"this_property": ["HSE06 single point with band energies (36 atoms, 15 k-points, bands at 7 k-points, spin-polarised): 3.4 min on 32 vCPUs (Intel Xeon).", "r²SCAN single point with independent-particle optics (36 atoms, 108 k-points, 272 bands, k·p interpolation between the k-points, spin-polarised): 3.0 min on 16 vCPUs (AMD EPYC).", "r²SCAN single point with independent-particle optics (36 atoms, 108 k-points, 1 k-point for the optics, 47 empty bands, spin-polarised): 3.0 min on 16 vCPUs (Intel Xeon).", "Together these used 3.4 vCPU-hours."]}}